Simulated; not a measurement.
{"formula": "LiBaLaS3", "space_group": "Pnma", "property": "band gap", "method": {"name": "HSE06, without phonons or spin–orbit coupling, but for the values that name the coupling", "program": "dft", "known_error": "In our tests on 150 semiconductors to which it gave 1 to 4 eV, HSE06 missed the measured gap by 0.3 eV on average, and was up to about 1 eV too narrow in ionic ones."}, "caution": "The crystal's structure or ground state is in some doubt; see the notes after the results.", "values": {"band_gap_eV": 2.7, "gap_type": "direct", "valence_top_at": "Γ", "conduction_bottom_at": "Γ", "least_direct_gap_eV": 2.7, "band_gap_with_spin_orbit_eV": 2.67}, "structure": {"cell": {"a": 11.392, "b": 4.325, "c": 11.675}, "sites": [["Li", "4c", 0.2505, 0.25, 0.2098], ["Ba", "4c", 0.3181, 0.25, 0.495], ["La", "4c", -0.0089, 0.25, 0.6788], ["S", "4c", 0.0485, 0.25, 0.1525], ["S", "4c", 0.2287, 0.25, 0.7935], ["S", "4c", 0.3883, 0.25, 0.0561]], "relaxed_in": "r²SCAN+rVV10", "starting_structure": "a calculated one from the Open Quantum Materials Database"}, "ground_state": {"method": "r²SCAN+rVV10", "program": "dft", "energy_above_hull_meV_per_atom": 0, "band_gap_eV": 2.16, "magnetic_order": "none"}, "notes_on_the_results": {"notes": ["The gap with spin–orbit coupling is HSE06's, less the 0.03 eV that the coupling takes from the gap in r²SCAN on this structure.", "The remaining notes are on the crystal's structure and ground state.", "The crystal's relaxation moved far from the starting structure.", "Learned potentials relaxed some other structures of this formula and put them higher, and DFT didn't calculate them, so one may still be lower."]}, "run_times": {"this_property": ["HSE06 single point with band energies (24 atoms, 24 k-points, bands at 3 k-points): 57 s on 32 vCPUs (Intel Xeon).", "r²SCAN single point (24 atoms, 20 k-points): 19 s on 4 vCPUs (Intel Xeon).", "r²SCAN single point (24 atoms, 84 k-points): 18 s on 16 vCPUs (Intel Xeon).", "r²SCAN single point with band energies (24 atoms, 20 k-points, bands at 54 k-points): 23 s on 16 vCPUs (Intel Xeon).", "r²SCAN single point with band energies (24 atoms, 20 k-points, bands at 4 k-points): 17 s on 4 vCPUs (Intel Xeon).", "r²SCAN+SOC single point with band energies (24 atoms, 20 k-points, with a search for the band edges over many further k-points): 37 s on 16 vCPUs (Intel Xeon).", "Together these used 54 vCPU-minutes.", "Of these, the runs added for a study of the band edges with spin–orbit coupling (methods run: r²SCAN, r²SCAN+SOC) used 23 vCPU-minutes.", "A calculation may also rest on runs that weren't added for it."]}}